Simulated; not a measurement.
{"formula": "C12H9Cl2N5OZn2", "space_group": "C2/c", "property": "band gap under pressure", "method": {"name": "r²SCAN+rVV10, from cells of slightly less and more volume with the shape and atoms relaxed, at 0 K", "program": "dft", "known_error": "In our tests of r²SCAN on nine mostly stiff crystals without moments, the gap's dE/d ln V was on average 1.0 eV from the measured one and its dE/dP 7 meV per GPa, though a soft crystal's error per GPa can be many times that."}, "notes": ["Its molecules, chains or layers are only weakly bound to one another, so the modulus, and any slope per GPa, is rough.", "The remaining notes are on the crystal's structure and ground state.", "The gap in r²SCAN+rVV10 is typically 20 to 30% too narrow, by our tests."], "structure": {"cell": {"a": 12.065, "b": 7.774, "c": 15.527, "beta": 104.2}, "sites": [["Zn", "8f", 0.0526, 0.1615, 0.1641], ["C", "8f", 0.0128, 0.2067, 0.5304], ["C", "8f", 0.0259, 0.2328, 0.6903], ["C", "8f", 0.0621, 0.2845, 0.6112], ["C", "8f", 0.1246, 0.3645, 0.4581], ["C", "8f", 0.1443, 0.4118, 0.6134], ["C", "8f", 0.1756, 0.4515, 0.5356], ["O", "4e", 0, 0.2948, 0.25], ["N", "4e", 0, 0.6597, 0.25], ["N", "8f", 0.016, 0.0677, 0.711], ["N", "8f", 0.0436, 0.245, 0.4556], ["H", "4e", 0, 0.421, 0.25], ["H", "8f", 0.0567, 0.1156, 0.9756], ["H", "8f", 0.1466, 0.3923, 0.3959], ["H", "8f", 0.1832, 0.4766, 0.6754], ["H", "8f", 0.2376, 0.4486, 0.0341], ["Cl", "8f", 0.2288, 0.1545, 0.1461]], "relaxed_in": "r²SCAN+rVV10", "starting_structure": "a measured one from the Crystallography Open Database"}, "values": {"gap_slope_with_pressure_meV_per_GPa": -79.7, "gap_slope_with_log_volume_eV": 1.29, "least_direct_gap_slope_with_log_volume_eV": 1.33, "hydrostatic_bulk_modulus_GPa": 16.2}, "ground_state": {"method": "r²SCAN+rVV10", "program": "dft", "energy_above_hull_meV_per_atom": 196, "band_gap_eV": 3.39, "magnetic_order": "none"}, "notes_on_the_results": {"notes": ["With 2% less and more volume (steps of 0.02 in ln V), and the shape and atoms relaxed, the pressure changes by +0.35 and −0.30 GPa, which is a bulk modulus of 16.2 GPa. Each 1% of volume changes a by 0.56%, b by 0.18% and c by 0.07%, and the angles too.", "The r²SCAN+rVV10 gap changes by −26 meV when squeezed and by +26 meV when stretched, so dE/d ln V is 1.29 eV and dE/dP is −79.7 meV per GPa.", "The least direct gap changes by −26 meV when squeezed and by +27 meV when stretched, so its dE/d ln V is 1.33 eV and its dE/dP is −81.7 meV per GPa."]}, "run_times": {"this_property": ["r²SCAN+rVV10 relaxation in a fixed cell, 9 runs (62 atoms, 60 k-points): from 35 s (5 steps) to 3.1 min (7 steps) on 16 vCPUs, summing to 13 min.", "r²SCAN+rVV10 single point with band energies, 3 runs (62 atoms, bands at 37 k-points): from 26 s (16 k-points) to 37 s (18 k-points) on 16 vCPUs (Intel Xeon), summing to 96 s.", "Together these used 3.8 vCPU-hours."]}}